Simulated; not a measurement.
{"material": "amorphous Sc₀.₈Si₀.₂O₁.₆ on monolayer WS₂", "family": "amorphous insulators on monolayer channels", "design": {"channel": "WS2", "host": "Sc", "guest": "Si", "share": 0.2, "nitrogen": 0}, "what": "one periodic stack of amorphous Sc₀.₈Si₀.₂O₁.₆ and monolayer WS₂, with two interfaces", "formula": "Sc36W12H8O76S24Si9", "method": "A stack is periodic, with one perfect trigonal prismatic sheet of 12 formula units between the two faces of a film of the insulator. The film was melted and quenched alone by the learned potential PET-MAD, with every mass set to 25 u, and four hydrogens on each face, which extra anions balance (two H₂O in an oxide). Restraints kept it within 21 Å, the anions apart, and each hydrogen on an anion near its face. That potential, with D3's dispersion, laid the sheet on the film and set the stack's height. Then r²SCAN+rVV10 relaxed its atoms for up to about eight steps at Γ, and r²SCAN at one other k-point lined up the sheet and the film's middle by the potentials at their atoms. The insulator's edges are medians over 6 cells of the glass alone, which PET-MAD quenched and r²SCAN relaxed. They are from PBE0 with 1/ε∞ of exact exchange, in one snapshot of PET-MAD's zero-point and 300 K vibrations. The sheet is cut from the 2H crystal, as r²SCAN+rVV10 relaxes that. Its edges are the free sheet's in HSE06, each moved as spin–orbit coupling moves r²SCAN's. The code is our DFT code, but for the crystal, the spin–orbit shifts and the glass's ε∞, which are VASP's.", "check_against_measurements": {"summary": "This method failed its check, against 20 barriers for holes by photoemission on MoS₂ and WS₂ of one or more layers. A change of insulator was 1.31 eV off (root mean square), where 0.5 was allowed and predicting no change gives 1.28. The values were 1.0 eV off, and the worst, one each of TiO₂ and ZnO, 2.5 eV. Three changes of channel on silica were 0.95 eV off, against 0.57. Six conduction edges by internal photoemission were from 0.4 eV too low to 1.4 eV too high. These figures are from before hydrogen was tethered to the anions in the melt. The channel's gap, which the barrier for electrons subtracts, is unchecked, as are the density, the permittivity and the bonds.", "properties": {}}, "caveats": ["The barriers rest on the dipoles of the film's faces, which the potential and the assumed amount of hydrogen set, and the standard errors leave that out. The potential feels no long-range field, and nothing keeps a film unpolarised. So a stack's barriers are for the film's middle, between faces whose own can differ by 2 eV. An insulator that is grown on a sheet may meet it quite differently, and its screening of the sheet's gap isn't included.", "A stack has a gap if r²SCAN gives it over 0.3 eV at its one k-point. The others are averaged in, and the mean is unsound if they are the majority.", "By our own rule, a cell is partly crystallised if its cations' strongest Bragg peak is over half a perfect crystal's. Glassy ones have 0.15 to 0.4 of it, and some lie between.", "The hybrid's gaps of these glasses can miss those of real films by about 2 eV either way. Silica's is 9.9 eV against a measured 8.9 (Afanas'ev and Stesmans, 2000).", "The quick quench leaves defects in some films, such as molecules of water, or silicon with under four anions."], "this_stack": {"electron_barrier_ev": 2.29, "hole_barrier_ev": 2.106, "r2scan_gap_at_one_k_point_ev": 2.407}, "mean_of_all_stacks": {"electron_barrier_ev": 2.26, "hole_barrier_ev": 2.135, "percent_with_a_gap": 100.0}, "partly_crystallised": false, "strongest_bragg_peak_of_the_cations": 0.255, "closest_pair_across_without_hydrogen": {"atoms": "S–O", "angstrom": 2.91}, "hydrogens_on_no_anion": 0, "oxygens_with_two_or_more_hydrogens": 0, "silicons_with_under_four_anions": 0, "quench_ps": 14.1, "structure_from_learned_potential": {"lattice_angstrom": [[10.97, 0.0, 0.0], [-5.485, 9.5, 0.0], [0.0, 0.0, 22.606]], "sites_fractional": [["W", 0.1342, 0.6549, 0.0685], ["S", 0.7997, 0.321, 0.9985], ["S", 0.7996, 0.3213, 0.137], ["W", 0.3009, 0.9879, 0.0681], ["S", 0.9672, 0.6545, 0.9992], ["S", 0.9667, 0.6545, 0.1373], ["W", 0.1328, 0.1538, 0.0683], ["S", 0.8009, 0.8201, 0.9985], ["S", 0.8001, 0.8211, 0.1369], ["W", 0.3005, 0.4887, 0.0689], ["S", 0.9652, 0.1533, 0.9994], ["S", 0.9621, 0.1512, 0.1348], ["W", 0.4665, 0.8215, 0.0673], ["S", 0.1332, 0.4867, 0.9999], ["S", 0.1326, 0.4866, 0.1378], ["W", 0.4677, 0.321, 0.0686], ["S", 0.1339, 0.9888, 0.999], ["S", 0.1345, 0.9886, 0.1375], ["W", 0.6334, 0.6543, 0.0676], ["S", 0.301, 0.3225, 0.0009], ["S", 0.3003, 0.3209, 0.1378], ["W", 0.797, 0.9852, 0.0672], ["S", 0.4663, 0.6534, 0.9987], ["S", 0.4682, 0.657, 0.1364], ["W", 0.633, 0.1541, 0.068], ["S", 0.2994, 0.8208, 0.9984], ["S", 0.3008, 0.8216, 0.1372], ["W", 0.8001, 0.4878, 0.068], ["S", 0.467, 0.1553, 0.999], ["S", 0.4676, 0.1547, 0.1377], ["W", 0.9675, 0.8214, 0.0683], ["S", 0.6331, 0.4867, 0.9988], ["S", 0.6338, 0.489, 0.1368], ["W", 0.9653, 0.3207, 0.0679], ["S", 0.6327, 0.9883, 0.998], ["S", 0.6326, 0.9875, 0.1369], ["O", 0.1446, 0.0734, 0.3639], ["O", 0.518, 0.5617, 0.8143], ["O", 0.2768, 0.9736, 0.7325], ["Sc", 0.674, 0.03, 0.4614], ["Sc", 0.6161, 0.7737, 0.8025], ["Sc", 0.1693, 0.1159, 0.5961], ["Sc", 0.4123, 0.7172, 0.3103], ["O", 0.684, 0.1697, 0.2675], ["Si", 0.4737, 0.2963, 0.5078], ["Sc", 0.2239, 0.8046, 0.6638], ["O", 0.4465, 0.2623, 0.4384], ["O", 0.6869, 0.691, 0.4826], ["Si", 0.7143, 0.0675, 0.7082], ["Sc", 0.2043, 0.4212, 0.2839], ["O", 0.8103, 0.4608, 0.7445], ["Sc", 0.7317, 0.7682, 0.4023], ["O", 0.6407, 0.2684, 0.6469], ["O", 0.4645, 0.9528, 0.4048], ["O", 0.8043, 0.2502, 0.4864], ["O", 0.5003, 0.2105, 0.3341], ["Sc", 0.688, 0.182, 0.5739], ["O", 0.5086, 0.8032, 0.4812], ["Si", 0.1169, 0.9536, 0.7257], ["Sc", 0.3131, 0.9726, 0.536], ["O", 0.6301, 0.337, 0.8327], ["O", 0.6806, 0.4233, 0.2657], ["O", 0.1936, 0.9768, 0.4605], ["Sc", 0.6483, 0.5013, 0.7691], ["O", 0.8537, 0.8254, 0.6167], ["O", 0.6806, 0.5667, 0.358], ["Sc", 0.8571, 0.4665, 0.5211], ["O", 0.6143, 0.8223, 0.3423], ["O", 0.0694, 0.5987, 0.6377], ["Sc", 0.405, 0.9223, 0.7926], ["O", 0.4348, 0.2741, 0.7607], ["O", 0.5189, 0.7278, 0.7187], ["Sc", 0.0686, 0.7616, 0.4539], ["O", 0.6095, 0.5424, 0.6843], ["O", 0.7527, 0.9539, 0.7341], ["Sc", 0.8711, 0.4246, 0.6663], ["Sc", 0.1873, 0.1322, 0.2795], ["Sc", 0.9594, 0.7255, 0.6087], ["O", 0.0423, 0.9521, 0.789], ["O", 0.7595, 0.033, 0.5455], ["Sc", 0.454, 0.1376, 0.6851], ["Sc", 0.3197, 0.0366, 0.3791], ["Si", 0.3816, 0.8023, 0.4422], ["O", 0.9417, 0.6757, 0.5213], ["O", 0.2919, 0.7357, 0.7367], ["O", 0.1301, 0.0858, 0.6881], ["O", 0.6558, 0.0246, 0.6417], ["O", 0.2093, 0.6077, 0.2807], ["Sc", 0.9656, 0.2035, 0.5373], ["O", 0.4744, 0.8158, 0.8412], ["Sc", 0.5883, 0.417, 0.6173], ["Sc", 0.7655, 0.2863, 0.7917], ["O", 0.4195, 0.5694, 0.2621], ["Sc", 0.4694, 0.3923, 0.3717], ["O", 0.7795, 0.3802, 0.3508], ["O", 0.6298, 0.3243, 0.5302], ["O", 0.0784, 0.2349, 0.2498], ["O", 0.1269, 0.2786, 0.5997], ["O", 0.9114, 0.7131, 0.8551], ["Sc", 0.1002, 0.6024, 0.3498], ["Sc", 0.1701, 0.4873, 0.6032], ["O", 0.4822, 0.4325, 0.5417], ["O", 0.5957, 0.744, 0.5873], ["Si", 0.6485, 0.2753, 0.2998], ["O", 0.1736, 0.2895, 0.7817], ["Sc", 0.7932, 0.8644, 0.5374], ["O", 0.3846, 0.2566, 0.6471], ["O", 0.2905, 0.5719, 0.8749], ["O", 0.8373, 0.2329, 0.7118], ["Sc", 0.0448, 0.8531, 0.3238], ["O", 0.1194, 0.2301, 0.8925], ["O", 0.9913, 0.5276, 0.4378], ["Si", 0.8912, 0.825, 0.8151], ["Sc", 0.4904, 0.6076, 0.512], ["O", 0.3419, 0.1662, 0.5411], ["O", 0.0369, 0.7994, 0.6964], ["O", 0.8791, 0.2348, 0.8372], ["O", 0.9387, 0.637, 0.3081], ["O", 0.0554, 0.2541, 0.4554], ["Sc", 0.5169, 0.8769, 0.5857], ["Sc", 0.3098, 0.4078, 0.847], ["O", 0.5271, 0.032, 0.5262], ["O", 0.777, 0.7274, 0.7641], ["O", 0.8024, 0.5193, 0.6074], ["O", 0.7571, 0.1254, 0.3832], ["O", 0.3447, 0.7075, 0.6291], ["O", 0.9192, 0.352, 0.5831], ["O", 0.975, 0.9479, 0.2672], ["Si", 0.4583, 0.2345, 0.8315], ["Sc", 0.9852, 0.1455, 0.8244], ["Sc", 0.2176, 0.4562, 0.44], ["Sc", 0.9047, 0.3125, 0.4081], ["O", 0.5854, 0.0728, 0.7485], ["Sc", 0.6233, 0.0076, 0.324], ["Sc", 0.6964, 0.7556, 0.6735], ["O", 0.2743, 0.4888, 0.6867], ["O", 0.4118, 0.071, 0.8406], ["O", 0.8229, 0.9091, 0.8464], ["Sc", 0.2762, 0.303, 0.7091], ["O", 0.4113, 0.4952, 0.4274], ["O", 0.2647, 0.7902, 0.4894], ["O", 0.012, 0.0397, 0.5332], ["O", 0.3136, 0.3268, 0.3134], ["O", 0.8187, 0.955, 0.4463], ["O", 0.2627, 0.5261, 0.5233], ["O", 0.1731, 0.8047, 0.3728], ["O", 0.093, 0.4095, 0.3594], ["O", 0.3826, 0.2862, 0.877], ["Si", 0.7785, 0.5214, 0.3215], ["O", 0.4381, 0.8966, 0.2779], ["O", 0.1519, 0.9038, 0.5923], ["Si", 0.359, 0.6581, 0.6974], ["O", 0.309, 0.6677, 0.3962], ["O", 0.3985, 0.9722, 0.6263], ["Sc", 0.0384, 0.0384, 0.4411], ["O", 0.9388, 0.8198, 0.4027], ["O", 0.2485, 0.9888, 0.2893], ["H", 0.3648, 0.9231, 0.2722], ["H", 0.9225, 0.9185, 0.2307], ["H", 0.4893, 0.5433, 0.2538], ["H", 0.9884, 0.1899, 0.2304], ["H", 0.3968, 0.7193, 0.8585], ["H", 0.9268, 0.727, 0.8971], ["H", 0.2084, 0.5628, 0.8942], ["H", 0.1723, 0.1846, 0.9033]]}, "structure_after_r2scan": {"lattice_angstrom": [[10.97, 0.0, 0.0], [-5.485, 9.5, 0.0], [0.0, 0.0, 22.606]], "sites_fractional": [["W", 0.1065, 0.6961, 0.0704], ["S", 0.7718, 0.3624, 0.0002], ["S", 0.7737, 0.3624, 0.1393], ["W", 0.2742, 0.0293, 0.0707], ["S", 0.9394, 0.6963, 0.0013], ["S", 0.9396, 0.6956, 0.14], ["W", 0.1058, 0.1967, 0.0702], ["S", 0.7729, 0.8615, 0.0009], ["S", 0.7725, 0.8634, 0.1398], ["W", 0.2731, 0.5299, 0.0705], ["S", 0.9392, 0.1955, 0.9999], ["S", 0.9369, 0.1956, 0.1381], ["W", 0.4396, 0.8624, 0.0702], ["S", 0.1068, 0.5299, 0.0006], ["S", 0.1047, 0.5281, 0.1394], ["W", 0.4401, 0.3624, 0.0707], ["S", 0.107, 0.0292, 0.0016], ["S", 0.1082, 0.0314, 0.1399], ["W", 0.606, 0.6954, 0.0706], ["S", 0.2739, 0.3635, 0.0014], ["S", 0.2729, 0.3633, 0.14], ["W", 0.772, 0.029, 0.0695], ["S", 0.44, 0.6958, 0.0009], ["S", 0.4397, 0.6963, 0.14], ["W", 0.6064, 0.1956, 0.0703], ["S", 0.273, 0.8627, 0.0008], ["S", 0.2733, 0.8619, 0.14], ["W", 0.7725, 0.5288, 0.0704], ["S", 0.4398, 0.1958, 0.0012], ["S", 0.4405, 0.1958, 0.1405], ["W", 0.9397, 0.8628, 0.0708], ["S", 0.6057, 0.5287, 0.0009], ["S", 0.6064, 0.5292, 0.1402], ["W", 0.9388, 0.3623, 0.0693], ["S", 0.6054, 0.029, 0.0002], ["S", 0.6062, 0.0287, 0.1394], ["O", 0.1465, 0.0515, 0.3621], ["O", 0.5194, 0.5559, 0.8107], ["O", 0.283, 0.9639, 0.7318], ["Sc", 0.6862, 0.018, 0.4615], ["Sc", 0.6236, 0.7653, 0.804], ["Sc", 0.1895, 0.1083, 0.594], ["Sc", 0.4306, 0.7062, 0.3108], ["O", 0.7332, 0.1742, 0.2671], ["Si", 0.4922, 0.2904, 0.5], ["Sc", 0.2361, 0.7964, 0.6637], ["O", 0.4708, 0.2696, 0.4294], ["O", 0.6982, 0.6833, 0.4816], ["Si", 0.7265, 0.0712, 0.7141], ["Sc", 0.2171, 0.3998, 0.2865], ["O", 0.8069, 0.4556, 0.7428], ["Sc", 0.7438, 0.7639, 0.4018], ["O", 0.6481, 0.2568, 0.6442], ["O", 0.4701, 0.9434, 0.4052], ["O", 0.8208, 0.2391, 0.4875], ["O", 0.5257, 0.1517, 0.329], ["Sc", 0.7045, 0.1735, 0.574], ["O", 0.5231, 0.7922, 0.4765], ["Si", 0.1218, 0.9404, 0.7238], ["Sc", 0.329, 0.963, 0.5326], ["O", 0.6249, 0.3324, 0.8319], ["O", 0.6777, 0.4038, 0.2709], ["O", 0.2082, 0.9642, 0.4583], ["Sc", 0.64, 0.4884, 0.7676], ["O", 0.8626, 0.809, 0.6149], ["O", 0.6956, 0.563, 0.3596], ["Sc", 0.8717, 0.4537, 0.5207], ["O", 0.6241, 0.8237, 0.3457], ["O", 0.08, 0.5901, 0.6371], ["Sc", 0.4111, 0.919, 0.7935], ["O", 0.4301, 0.2637, 0.7591], ["O", 0.542, 0.737, 0.7155], ["Sc", 0.0837, 0.7488, 0.4518], ["O", 0.6046, 0.5208, 0.68], ["O", 0.7762, 0.9816, 0.7534], ["Sc", 0.8778, 0.4196, 0.6674], ["Sc", 0.1741, 0.1047, 0.276], ["Sc", 0.9745, 0.7157, 0.6058], ["O", 0.0424, 0.9359, 0.7859], ["O", 0.7719, 0.0222, 0.5476], ["Sc", 0.462, 0.1289, 0.685], ["Sc", 0.3276, 0.0201, 0.3717], ["Si", 0.3941, 0.7924, 0.4404], ["O", 0.9574, 0.6619, 0.5193], ["O", 0.3078, 0.732, 0.737], ["O", 0.1343, 0.0697, 0.6847], ["O", 0.6785, 0.0159, 0.6474], ["O", 0.2297, 0.5881, 0.2786], ["Sc", 0.98, 0.193, 0.5388], ["O", 0.4773, 0.8069, 0.8412], ["Sc", 0.5933, 0.3999, 0.6122], ["Sc", 0.768, 0.2885, 0.7939], ["O", 0.4568, 0.5447, 0.2871], ["Sc", 0.4747, 0.4048, 0.3658], ["O", 0.7907, 0.3696, 0.3535], ["O", 0.6454, 0.315, 0.5256], ["O", 0.0709, 0.2189, 0.2519], ["O", 0.1427, 0.271, 0.6031], ["O", 0.9185, 0.6887, 0.8466], ["Sc", 0.1145, 0.5889, 0.3455], ["Sc", 0.1829, 0.4802, 0.6056], ["O", 0.4966, 0.4231, 0.5358], ["O", 0.6042, 0.7318, 0.5859], ["Si", 0.6731, 0.2616, 0.2993], ["O", 0.1584, 0.2682, 0.776], ["Sc", 0.8051, 0.8546, 0.5368], ["O", 0.3884, 0.2412, 0.6439], ["O", 0.2779, 0.5534, 0.8717], ["O", 0.846, 0.2379, 0.7144], ["Sc", 0.0459, 0.8335, 0.3235], ["O", 0.0995, 0.2037, 0.887], ["O", 0.0182, 0.5151, 0.4373], ["Si", 0.8941, 0.8048, 0.8115], ["Sc", 0.5005, 0.5996, 0.5106], ["O", 0.362, 0.1592, 0.5342], ["O", 0.0463, 0.7862, 0.6942], ["O", 0.8751, 0.2281, 0.8387], ["O", 0.9457, 0.618, 0.3071], ["O", 0.0683, 0.2474, 0.4567], ["Sc", 0.5349, 0.8734, 0.5914], ["Sc", 0.281, 0.3796, 0.8458], ["O", 0.5415, 0.0192, 0.5283], ["O", 0.7783, 0.7178, 0.7589], ["O", 0.8109, 0.5098, 0.6054], ["O", 0.7662, 0.1133, 0.3844], ["O", 0.3567, 0.7002, 0.6297], ["O", 0.9291, 0.3402, 0.5852], ["O", 0.9613, 0.9217, 0.2713], ["Si", 0.4531, 0.2275, 0.8305], ["Sc", 0.9607, 0.1223, 0.8161], ["Sc", 0.2193, 0.4538, 0.4427], ["Sc", 0.9182, 0.2968, 0.4079], ["O", 0.59, 0.0744, 0.7488], ["Sc", 0.6225, 0.0067, 0.3249], ["Sc", 0.6985, 0.7261, 0.6685], ["O", 0.2931, 0.4868, 0.689], ["O", 0.4113, 0.0654, 0.8405], ["O", 0.8239, 0.878, 0.8494], ["Sc", 0.2717, 0.2885, 0.7058], ["O", 0.4127, 0.4903, 0.425], ["O", 0.2774, 0.7773, 0.4884], ["O", 0.0273, 0.0313, 0.5334], ["O", 0.3177, 0.2908, 0.3087], ["O", 0.8339, 0.9483, 0.4475], ["O", 0.2749, 0.5186, 0.526], ["O", 0.1814, 0.7911, 0.3691], ["O", 0.1057, 0.3948, 0.3581], ["O", 0.3749, 0.2785, 0.8749], ["Si", 0.7855, 0.5077, 0.3241], ["O", 0.4485, 0.879, 0.2735], ["O", 0.1698, 0.897, 0.5906], ["Si", 0.3773, 0.6565, 0.6982], ["O", 0.319, 0.6603, 0.3934], ["O", 0.4147, 0.9637, 0.6285], ["Sc", 0.0523, 0.0248, 0.4406], ["O", 0.9495, 0.8063, 0.4045], ["O", 0.2446, 0.9701, 0.2839], ["H", 0.3735, 0.9006, 0.2653], ["H", 0.8988, 0.9006, 0.2382], ["H", 0.5082, 0.5235, 0.2583], ["H", 0.9715, 0.1857, 0.2491], ["H", 0.3988, 0.7112, 0.8556], ["H", 0.9245, 0.6958, 0.8892], ["H", 0.1947, 0.5495, 0.8877], ["H", 0.1456, 0.1536, 0.9007]]}, "definitions": "The barrier for holes is the channel's valence edge less the insulator's, and that for electrons is the insulator's conduction edge less the channel's. By our own rule, the glass's valence edge passes over one filled level for every 20 anions, which in oxides usually puts it 0.2 to 0.7 eV under the highest, and with nitrogen can put it further. Its conduction edge passes over up to as many empty levels that are spread over fewer than ten atoms.", "run_times": ["r²SCAN and HSE06 on the channel in our DFT code, 2 runs (3 to 12 atoms): 22 to 28 s each on 16 vCPUs (AMD EPYC, Intel Xeon).", "melt, quench and vibrations of the glass with PET-MAD, 6 runs (104 atoms): 2,207 to 3,698 s each on 4 vCPUs (AMD EPYC).", "r²SCAN relaxation of the glass in our DFT code, 6 runs (104 atoms): 106 to 353 s each on 16 vCPUs (AMD EPYC, Intel Xeon).", "levels of the glass in our DFT code, once with HSE06 and twice with dielectric-dependent PBE0, 6 runs (104 atoms): 241 to 476 s each on 16 vCPUs (AMD EPYC, Intel Xeon).", "melt and quench of the film with PET-MAD, 16 runs (129 atoms): 1,829 to 2,538 s each on 4 vCPUs (AMD EPYC).", "relaxation of the sheet on the film with PET-MAD and D3, 16 runs (165 atoms): 393 to 1,036 s each on 4 vCPUs (AMD EPYC).", "r²SCAN+rVV10 relaxation of the stack in our DFT code, 16 runs (165 atoms): 64 to 180 s each on 16 vCPUs (AMD EPYC, Intel Xeon)."]}